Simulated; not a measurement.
{"formula": "Ti2Co2Ir2GaAl", "space_group": "P-4m2", "property": "relaxed structure and formation energy", "method": {"name": "r²SCAN", "program": "dft", "known_error": "On magnetic metals in our tests, it missed measured formation enthalpies by 0.08 eV per atom and volumes by 2% on average. Its competing phases and elements may have used any of our builds. Put on one zero, their energies agreed within 0.13 meV per atom in nine of ten, but about one magnetic run in fifty ended in another state."}, "notes": ["A learned potential took the relaxation's first steps, and DFT finished it. No distortion of lower symmetry was looked for, except any that an order of spins or orbitals brings, so the crystal may be unstable against one.", "The values with spin–orbit coupling rest on a further run, with no atom moved and the spins started along c. All the others leave it out.", "The hull is built from a list of measured and predicted phases of these elements, in the same method. Most of those were relaxed by a learned potential and then loosely by DFT, which in a few left the potential's cell as it was.", "In our tests the cohesive energies of 22 transition metals missed by 0.4 eV per atom on average, and a compound carries its elements' errors in proportion.", "The states at the Fermi level are averaged over about 0.1 eV.", "A label such as Ti1 counts that element's sites, in the structure's order.", "Our list of phases has no other structure of this formula, so none was compared.", "r²SCAN puts the magnetic metals Cr, Fe and Co too low in energy beside many of their compounds, so one that has been made can seem unstable, most of all where that element is among its competing phases. In our tests, the formation energies of CoSb, Co₂P, Zr₂Co, HfCo₂, FeGe, FeSi and Cr₃Si lay about 0.1 to 0.2 eV per atom above measured ones, but those of Pt's alloys with Cr or Fe (CrPt₃, FePt, FePt₃ and Fe₃Pt) lay about as far below.", "r²SCAN can give a metal moments that are too large, or that the real one lacks, and can choose the wrong order."], "structure": {"cell": {"a": 4.235, "c": 6.01}, "sites": [["Ti", "1a", 0, 0, 0], ["Ti", "1c", 0.5, 0.5, 0.5], ["Co", "2g", 0, 0.5, 0.2502], ["Ir", "2g", 0, 0.5, 0.7467], ["Ga", "1b", 0.5, 0.5, 0], ["Al", "1d", 0, 0, 0.5]], "relaxed_in": "r²SCAN", "before_relaxation": {"source": "a calculated one from the Open Quantum Materials Database", "space_group": "P-4m2", "cell": {"a": 4.252, "c": 6.015}, "sites": [["Ti", "1a", 0, 0, 0], ["Ti", "1c", 0.5, 0.5, 0.5], ["Co", "2g", 0, 0.5, 0.2507], ["Ir", "2g", 0, 0.5, 0.7462], ["Ga", "1b", 0.5, 0.5, 0], ["Al", "1d", 0, 0, 0.5]]}}, "values": {"formation_energy_eV_per_atom": -0.813, "energy_above_hull_meV_per_atom": 0, "cohesive_energy_eV_per_atom": 5.75, "band_gap_eV": 0.0, "states_at_fermi_level_per_eV_per_atom": 0.29, "unenhanced_sommerfeld_coefficient_mJ_per_K2_per_mol_of_atoms": 0.69, "density_g_per_cm3": 10.7, "volume_Å3_per_atom": 13.48, "magnetic_order": "antiferromagnetic", "kind_of_order_is_decided_in_this_method": true, "net_moment_μB_per_formula_unit": 0.0, "formation_energy_with_spin_orbit_eV_per_atom": -0.806, "band_gap_with_spin_orbit_eV": 0.0, "states_at_fermi_level_with_spin_orbit_per_eV_per_atom": 0.29, "dimensions_of_bonding": 3, "is_polar": false, "nearest_neighbours_Å": {"Ir–Al": 2.59, "Ti–Ir": 2.59, "Co–Ga": 2.6, "Ti–Co": 2.6}, "neighbours": {"Ti1": "4 Co at 2.60 Å, 4 Ir at 2.61 Å, 4 Ga at 2.99 Å and 2 Al at 3.01 Å", "Ti2": "4 Ir at 2.59 Å, 4 Co at 2.60 Å, 4 Al at 2.99 Å and 2 Ga at 3.01 Å", "Co": "4 Ti at 2.60 Å, 2 Al at 2.60 Å, 2 Ga at 2.60 Å and 6 Ir (1 at 2.98, 4 at 2.99 and 1 at 3.03 Å)", "Ir": "4 Ti (2 at 2.59 and 2 at 2.61 Å), 2 Al at 2.59 Å, 2 Ga at 2.61 Å and 6 Co (1 at 2.98, 4 at 2.99 and 1 at 3.03 Å)", "Ga": "4 Co at 2.60 Å, 4 Ir at 2.61 Å and 6 Ti (4 at 2.99 and 2 at 3.01 Å)", "Al": "4 Ir at 2.59 Å, 4 Co at 2.60 Å and 6 Ti (4 at 2.99 and 2 at 3.01 Å)"}, "lowest_mixture_of_other_formulas": [{"formula": "TiCoIrAl", "space_group": "F-43m", "share_of_atoms": 0.5, "formation_energy_eV_per_atom": -0.901, "structure_is_from": "Alexandria"}, {"formula": "Co2TiGa", "space_group": "Fm-3m", "share_of_atoms": 0.25, "formation_energy_eV_per_atom": -0.509, "structure_is_from": "the Materials Project"}, {"formula": "Ir2TiGa", "space_group": "I4/mmm", "share_of_atoms": 0.25, "formation_energy_eV_per_atom": -0.874, "structure_is_from": "OQMD"}], "energy_above_that_mixture_meV_per_atom": -18}, "notes_on_the_results": {"notes": ["The formation energy is relative to ω-Ti (lower in r²SCAN than its usual form), ferromagnetic fcc Co (lower in r²SCAN than its usual form), fcc Ir, α-Ga and fcc Al.", "Its electrons could fill whole bands, but these overlap the next by at least 1.52 eV."]}, "run_times": {"relaxation_and_ground_state": ["The learned potential PET-OMat, first guess at the structure, which DFT may not use (8 atoms): 12 s on 4 vCPUs (AMD EPYC).", "r²SCAN single point, 9 runs: from 5 s (8 atoms, 294 k-points, light settings) to 23 s (8 atoms, 810 k-points, spin-polarised) on 4 vCPUs, summing to 2.0 min.", "r²SCAN single point, 4 runs (spin-polarised): from 19 s (16 atoms, 147 k-points, light settings) to 71 s (32 atoms, 72 k-points, light settings) on 16 vCPUs (Intel Xeon), summing to 2.4 min.", "r²SCAN relaxation, 2 runs (8 atoms, spin-polarised, 4 steps): 20 s (810 k-points) and 21 s (384 k-points) on 16 vCPUs (Intel Xeon).", "r²SCAN single point (32 atoms, 75 k-points, spin-polarised, light settings): 45 s on 16 vCPUs (Intel Xeon).", "r²SCAN single point with band energies (8 atoms, 810 k-points, bands at 354 k-points, spin-polarised): 43 s on 16 vCPUs (Intel Xeon).", "r²SCAN single point with density of states (8 atoms, 245 k-points, 1,960-point k-mesh for the density of states, spin-polarised): 22 s on 16 vCPUs (Intel Xeon).", "r²SCAN+SOC single point with density of states (8 atoms, 245 k-points, 1,960-point k-mesh for the density of states): 22 s on 16 vCPUs (AMD EPYC).", "Together these used 93 vCPU-minutes."]}}